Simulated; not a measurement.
{"formula": "LaP3O9", "space_group": "C222_1", "property": "relaxed structure and formation energy", "method": {"name": "r²SCAN", "program": "dft", "known_error": "On oxides and halides in our tests, it missed measured formation enthalpies by 0.07 eV per atom and volumes by 1% on average. Its competing phases and elements may have used any of our builds. Put on one zero, their energies agreed within 0.13 meV per atom in nine of ten, but about one magnetic run in fifty ended in another state."}, "notes": ["The hull is built from a list of measured and predicted phases of these elements, in the same method. Most of those were relaxed by a learned potential and then loosely by DFT, which in a few left the potential's cell as it was.", "A label such as P1 counts that element's sites, in the structure's order.", "The formation energy is relative to double hcp La, black P (measured enthalpies usually start from red P or else from white P, which lies higher) and O₂ molecules.", "The gap in r²SCAN is typically 20 to 30% too narrow, by our tests."], "caution": "Some of these results are doubtful; see the notes after them.", "values": {"formation_energy_eV_per_atom": -2.729, "energy_above_hull_meV_per_atom": 0, "cohesive_energy_eV_per_atom": 5.78, "band_gap_eV": 5.55, "gap_is_direct": true, "least_direct_gap_eV": 5.55, "density_g_per_cm3": 3.42, "volume_Å3_per_atom": 14.02, "magnetic_order": "none", "dimensions_of_bonding": 3, "is_polar": false, "nearest_neighbours_Å": {"P–O": 1.48, "La–O": 2.43}, "neighbours": {"La": "8 O (4 at 2.43, 2 at 2.50 and 2 at 2.76 Å)", "P1 and P2": "4 O at 1.48 to 1.61 Å", "O1 and O3": "2 P at 1.58 to 1.61 Å (138 to 139° apart)", "O2 and O4": "1 P at 1.48 Å and 1 La at 2.43 Å", "O5": "1 P at 1.50 Å and 2 La at 2.50 and 2.76 Å"}, "lowest_mixture_of_other_formulas": [{"formula": "LaP5O14", "space_group": "Pmna", "share_of_atoms": 0.769, "formation_energy_eV_per_atom": -2.545, "structure_is_from": "the Materials Project"}, {"formula": "LaPO4", "space_group": "P2_1/c", "share_of_atoms": 0.231, "formation_energy_eV_per_atom": -3.298, "structure_is_from": "the Materials Project"}], "energy_above_that_mixture_meV_per_atom": -10}, "measured": ["Measured at an unlisted temperature: a = 8.648 Å, b = 11.303 Å and c = 7.397 Å (Matuszewski et al., Journal of Solid State Chemistry 75, 285, 1988; COD 1530369). The relaxed volume is 0.8% larger. In the measured cell, the relaxed fractional coordinates put every atom within 0.05 Å of its measured place.", "The measured lowest 4f–5d absorption of dilute Ce³⁺ in this crystal is 4.28 eV (assessed by Dorenbos, Journal of Materials Chemistry C, 2023).", "The measured Stokes shift of dilute Ce³⁺ in this crystal is 0.21 eV (assessed by Dorenbos, Journal of Materials Chemistry C, 2023).", "The measured higher 5d–4f emission band of dilute Ce³⁺ in this crystal is 4.07 eV, from the absorption and Stokes shift (assessed by Dorenbos, Journal of Materials Chemistry C, 2023).", "Measured on La(PO3)3 (amorphous): density 3.26 g/cm³ (melt-quenched glass).", "Measured: volume 13.90 Å³/atom (diffraction)."], "structure": {"cell": {"a": 8.678, "b": 11.314, "c": 7.424}, "sites": [["La", "4a", 0.1267, 0, 0], ["P", "4a", 0.7475, 0, 0], ["P", "8c", 0.0075, 0.3262, 0.451], ["O", "4b", 0, 0.3768, 0.25], ["O", "8c", 0.0231, 0.1976, 0.0438], ["O", "8c", 0.1384, 0.3916, 0.96], ["O", "8c", 0.15, 0.3725, 0.5356], ["O", "8c", 0.1563, 0.0194, 0.6658]], "relaxed_in": "r²SCAN", "before_relaxation": {"source": "a measured one from the Crystallography Open Database", "space_group": "C222_1", "cell": {"a": 8.648, "b": 11.303, "c": 7.397}, "sites": [["La", "4a", 0.1285, 0, 0], ["P", "4a", 0.748, 0, 0], ["P", "8c", 0.006, 0.3252, 0.4516], ["O", "4b", 0, 0.3738, 0.25], ["O", "8c", 0.0255, 0.197, 0.0388], ["O", "8c", 0.1395, 0.3917, 0.9624], ["O", "8c", 0.1472, 0.3721, 0.5371], ["O", "8c", 0.1549, 0.0185, 0.666]]}}, "notes_on_the_results": {"notes": ["A learned potential took the relaxation's first steps, and DFT finished it. Its relaxation looked for no distortion of lower symmetry, except any that an order of spins or orbitals brings. A separate calculation of its harmonic phonons, in the same method, gave an imaginary mode. That may mean that the crystal would distort at 0 K. These values are for the structure as given.", "Through its 8 O, La shares edges with 2 La and 1 P, and corners with 6 P. Through its 4 O, P1 shares an edge with 1 La, and corners with 2 La and 2 P (P–O–P 139°). Through its 4 O, P2 shares corners with 2 La and 2 P (P–O–P 138 to 139°).", "Learned potentials relaxed some other structures of this formula and put them higher, and DFT didn't calculate them, so one may still be lower. The nearest is in space group Cc, and is estimated to lie about 30 meV per atom higher.", "The relaxed crystal is itself among the listed phases, one from the Materials Project, and the Materials Project or the COD lists a sample in its space group.", "No moments survive from a start with parallel spins.", "The band gap is direct, at Γ. The valence bands are as high at the zone-boundary point k = (0, 0, 0.5), to within 0.01 eV. Here k is in the reciprocal axes of the conventional cell."]}, "run_times": {"relaxation_and_ground_state": ["r²SCAN single point, 2 runs (26 atoms): 21 s (36 k-points, spin-polarised) and 77 s (128 k-points) on 4 vCPUs.", "r²SCAN relaxation (26 atoms, 36 k-points, 6 steps): 31 s on 16 vCPUs (Intel Xeon).", "r²SCAN single point with band energies, 2 runs (26 atoms, 36 k-points): 36 s (bands at 15 k-points) and 1.9 min (bands at 56 k-points) on 4 vCPUs (Intel Xeon).", "Together these used 25 vCPU-minutes."]}}